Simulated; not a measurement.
{"formula": "Rb2NbI4Cl2", "space_group": "C2/m", "property": "orbital make-up of the electronic states", "method": {"name": "r²SCAN+rVV10, with Löwdin's projections of the states", "program": "our DFT code", "known_error": "In our tests on 61 crystals, our DFT code and VASP agreed within 0.05 eV on a centre and 1 point on a share nine times in ten, but another choice of orbitals often changes a share by 10 to 60% of itself, and typically moves a centre by 0.1 eV, or by 0.3 for an early metal's d and 0.7 for a metal's p."}, "notes": ["Our DFT code projects the states on free atoms' orbitals, made orthogonal by Löwdin's method, and our own script averages over energy, so counts and shares are approximate.", "A shell's centre is the mean energy of the middle 80% of its filled states, over all its element's atoms, and its marks are the means around their 10% and 90% points. Its count includes its share of the bonds, so a formally empty shell has one too.", "Energies are from the valence-band top, and states are counted down to −17 eV. A shell may have gaps between its marks, so its centre is a mean and needn't be a level. Weight in a distant band can pull a mark far out, and the centre too.", "The shares of the highest filled and the lowest empty state are means over any states that are degenerate with them. Those within 0.3 eV can differ, since a flatter band nearby can outweigh that state.", "The rest of the states lies in shells that aren't named, such as most elements' outer s, or in no orbital, as between the atoms. Most metals' empty p shells aren't projected on, so their neighbours' counts and shares take in part of that weight.", "These states are calculated without spin–orbit coupling, which would split I 5p and Rb 4p.", "The remaining notes are on the crystal's structure and ground state.", "Without a U, the gap in r²SCAN+rVV10 of a compound with moments on an open d shell can be several times too narrow.", "r²SCAN+rVV10 can choose the wrong magnetic order, or give one to a crystal that really has none."], "structure": {"cell": {"a": 12.59, "b": 8.137, "c": 6.349, "beta": 97.09}, "sites": [["Rb", "4i", 0.3464, 0, 0.7102], ["Nb", "2a", 0, 0, 0], ["I", "8j", 0.1048, 0.2486, 0.7888], ["Cl", "4i", 0.1431, 0, 0.2772]], "relaxed_in": "r²SCAN+rVV10", "starting_structure": "a calculated one from the Alexandria database"}, "values": {"filled_shells": {"Rb 4p": {"electrons_per_atom": 6.0, "centre_eV": -10.83, "lower_mark_eV": -10.9, "upper_mark_eV": -10.8}, "Nb 4d": {"electrons_per_atom": 3.7, "centre_eV": null, "lower_mark_eV": null, "upper_mark_eV": -0.1}, "I 5p": {"electrons_per_atom": 5.4, "centre_eV": -2.1, "lower_mark_eV": -3.8, "upper_mark_eV": -1.1}, "Cl 3p": {"electrons_per_atom": 5.4, "centre_eV": -3.81, "lower_mark_eV": -5.1, "upper_mark_eV": -2.0}}, "shares_within_0.3_eV_of_the_valence_band_top_percent": {"Nb 4d": 64, "I 5p": 32, "the rest": 4}, "shares_within_0.3_eV_of_the_conduction_band_bottom_percent": {"Nb 4d": 71, "Cl 3p": 16, "I 5p": 9, "the rest": 4}, "shares_of_the_highest_filled_state_percent": {"Nb 4d": 61, "I 5p": 36, "Cl 3p": 1, "the rest": 2}, "shares_of_the_lowest_empty_state_percent": {"Nb 4d": 75, "Cl 3p": 16, "I 5p": 5, "the rest": 4}}, "ground_state": {"method": "r²SCAN+rVV10", "program": "our DFT code", "energy_above_hull_meV_per_atom": 9, "magnetic_order": "antiferromagnetic"}, "notes_on_the_results": {"notes": ["Part of Nb 4d lies far down, among the s bands, which pull its lower mark down to −8.5 eV, and can pull its centre too, which comes out at −3.24 eV, so neither is given as a value.", "The highest energy at which Rb 4p holds most of the states is −10.72 eV, and the next band begins 5.25 eV above that."]}, "run_times": {"this_property": ["Our DFT code, r²SCAN+rVV10 single point with density of states (18 atoms, 60 k-points, 288-point k-mesh for the density of states, spin-polarised): 2.6 min on 16 vCPUs (Intel Xeon)."]}}